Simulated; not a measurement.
{"formula": "La2MnIr4Ge3", "space_group": "P-4m2", "property": "altermagnetism and spin splitting", "method": {"name": "r²SCAN", "program": "dft", "known_error": "Its classing of a given order agreed with a second analysis for all 137 antiferromagnets in our tests, so it is as sure as the calculated order and structure."}, "notes": ["In the calculated order, spins are opposed in all of the Mn–Mn pairs at 4.23 Å and in none at 5.98 Å. The real crystal's pattern can be another.", "The values leave out spin–orbit coupling.", "The remaining notes are on the crystal's structure and ground state.", "r²SCAN can give a metal moments that are too large, or that the real one lacks, and can choose the wrong order."], "values": {"is_altermagnet": false, "largest_spin_moment_within_a_sphere_μB": 3.65}, "structure": {"cell": {"a": 4.231, "c": 10.432}, "sites": [["La", "2g", 0, 0.5, 0.2502], ["Mn", "1a", 0, 0, 0], ["Ir", "1c", 0.5, 0.5, 0.5], ["Ir", "1d", 0, 0, 0.5], ["Ir", "2g", 0, 0.5, 0.8675], ["Ge", "1b", 0.5, 0.5, 0], ["Ge", "2g", 0, 0.5, 0.6279]], "relaxed_in": "r²SCAN", "starting_structure": "a calculated one from the Alexandria database"}, "ground_state": {"method": "r²SCAN", "program": "dft", "energy_above_hull_meV_per_atom": 0, "magnetic_order": "antiferromagnetic"}, "notes_on_the_results": {"notes": ["It isn't an altermagnet, since a translation takes one spin's atoms to the other's, which makes the two spins' bands the same at every k-point. None of the orders that were searched is one."]}}